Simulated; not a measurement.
{"formula": "Se2S", "space_group": "C2", "property": "point defect", "of": {"defect": "Br on S's site"}, "method": {"name": "r²SCAN+rVV10 supercell at one k-point, searched from several starting structures in PBEsol, corrected for its size, and set against HSE06's band edges", "program": "VASP 6.6.1, with our DFT code for the band edges and the permittivity, and pydefect 0.10.1 for the correction"}, "notes": ["Charges from +1 to −1 were calculated, in a supercell of 48 atoms whose images lie 11.5 Å apart. There, at one mean-value k-point, away from Γ, VASP relaxed eleven defect structures with PBEsol, and then, with r²SCAN+rVV10, the best at each charge that the defect held. A relaxation stops, often at its first step in the second functional, once it is predicted to gain under 4 meV more in the first or 8 meV in the second, and that gain is counted. One that runs out of steps may have up to 50 meV left. The size correction (after Kumagai and Oba) uses a static permittivity of 6.5 to 12.2 by axis.", "Only the nearest neighbours are listed, so longer bonds may be left out.", "The remaining notes are on the crystal's structure and ground state.", "The gap in r²SCAN+rVV10 is typically 20 to 30% too narrow, by our tests."], "caution": "Some of these results are doubtful; see the notes after them.", "values": {"stable_charges": null, "transition_levels": null, "formation_energy_with_fermi_level_at_valence_band_top_eV": null, "formation_energy_with_fermi_level_in_mid_gap_eV": null}, "structure": {"cell": {"a": 7.288, "b": 4.448, "c": 4.824, "beta": 90.69}, "sites": [["Se", "4c", 0.1148, 0, 0.3256], ["S", "2a", 0, 0.6933, 0]], "relaxed_in": "r²SCAN+rVV10", "starting_structure": "a calculated one from the Alexandria database"}, "ground_state": {"method": "r²SCAN+rVV10", "program": "our DFT code", "energy_above_hull_meV_per_atom": 35, "magnetic_order": "none"}, "notes_on_the_results": {"notes": ["The band edges are HSE06's, by our DFT code, 2.0 eV apart. Aligned by the mean electrostatic potential, HSE06's valence-band top lies 0.25 eV below r²SCAN+rVV10's, and its conduction-band bottom 0.33 eV above r²SCAN+rVV10's, whose gap is 1.46 eV with the supercell's settings. Unless it is said below, a deep level stays put while those edges move, so its depth changes by that edge's shift.", "The defect's levels aren't settled, since at a charge of −1 the whole cell rearranged. Started from the same rearrangement, the perfect supercell gains nothing that matters in PBEsol, so the rearrangement is the defect's own, and reaches too far for this cell.", "The study goes on without counting those runs of the defect, so none of the numbers below is settled. As the Fermi level rises through the gap, the defect's charge goes from +1 to 0, then −1. (+1/0) lies 0.62 eV above the valence-band top and 1.43 eV below the conduction-band bottom. (0/−1) lies 1.27 eV above the valence-band top and 0.78 eV below the conduction-band bottom. A missing state could only deepen the donor level.", "At a charge of +1, it has 2 Se at 2.62 to 2.71 Å, where S had 2 Se at 2.24 Å. At a charge of 0, with one unpaired electron and 57% of the atoms' spin on one Se, it has 1 Se at 2.47 Å, where S had 2 Se at 2.24 Å (of which 1 Se is now 3.23 Å away), and lies 0.6 Å off the site. At a charge of −1, it has 1 Se at 2.44 Å, where S had 2 Se at 2.24 Å (of which 1 Se is now 3.58 Å away), and lies 0.6 Å off the site, and one Se atom has moved 0.9 Å away from the defect's site.", "Formation energy, not settled: 1.67 eV with the Fermi level in mid-gap (1.05 eV at the valence-band top and 0.89 eV at the conduction-band bottom), under the conditions of growth that favour the defect most, with chemical potentials, counted from the elements at 0 K, of −1.08 eV for Br and 0.00 eV for S, in equilibrium with Br₂ gas at 1000 K and 1 bar and elemental S. These energies put the crystal 35 meV per atom above its competing phases of other formulas, so it is taken as level with them, which narrows the chemical potentials' range or fixes them.", "At a charge of −1 the defect can capture a hole from the valence-band top, which frees 1.27 eV. Its luminescence isn't settled, since its levels aren't, so these numbers are only for information. The atoms then move, by 21.0 amu^½ Å in mass-weighted distance, and give 0.50 eV to phonons, so the emission peaks at 0.77 eV. By the forces that set off that motion, the phonons' mean energy is 13 meV, and so the Huang–Rhys factor is 39. That makes the band 0.19 eV wide at half its height in the cold, and 0.38 eV at 300 K. The two states' parabolas cross 0.30 eV up, which is the classical barrier to capture without light. Any error in HSE06's gap passes into these energies.", "At a charge of −1 at least one starting structure didn't settle, or rearranged the whole cell, and is left out.", "These further numbers aren't settled. Another state at a charge of −1 isn't counted, since the whole cell rearranged. If it is counted, then by r²SCAN+rVV10's own states, at +1, 0 and −1, (0/−1) lies 0.85 eV above the valence-band top. The formation energy in mid-gap is then 1.50 eV, under the conditions of growth that favour the defect most."], "on_the_method": {"known_error": "Twenty donors' levels were 0.15 eV from measured ones on average, but the seven deeper than 0.1 eV were 0.4 off and the worst 1.4; formation energies were 0.5 eV off for Schottky and Frenkel pairs, nearly all in halides, and a like calculation of neutral oxygen vacancies was 0.8 eV off."}}, "run_times": {"this_property": ["Our DFT code, r²SCAN single point, 2 runs (3 atoms): 6 s (128 k-points) and 9 s (486 k-points) on 4 vCPUs (Intel Xeon).", "Our DFT code, r²SCAN single point with band energies, 3 runs (3 atoms, 128 k-points): from 6 s (bands at 27 k-points) to 11 s (bands at 215 k-points) on 4 vCPUs (Intel Xeon), summing to 24 s.", "Our DFT code, HSE06 single point with band energies (3 atoms, 180 k-points, bands at 7 k-points): 59 s on 16 vCPUs (Intel Xeon).", "Our DFT code, r²SCAN single point with band energies (3 atoms, 240 k-points, bands at 4 k-points): 4 s on 4 vCPUs (AMD EPYC).", "Our DFT code, r²SCAN DFPT Γ-point phonons, permittivity and Born charges with their ground state (3 atoms, 180 k-points, further k-points of its own for the field's response): 17 s on 16 vCPUs (Intel Xeon).", "pydefect, finite-size charge corrections, 12 runs: 2 to 3 s each on 4 vCPUs (AMD EPYC), summing to 25 s.", "Its runs, timed or not, include those on the perfect crystal, and any on an element, but not those behind its hull of competing phases."]}}